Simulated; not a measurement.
{"formula": "HfP2S6", "space_group": "Fdd2", "property": "point defect", "of": {"defect": "O on S's site", "site": ["S", "16b", 0.012, 0.2726, 0.331]}, "method": {"name": "r²SCAN+rVV10 supercell at one k-point, searched from several starting structures in PBEsol, corrected for its size, and set against HSE06's band edges", "program": "VASP 6.6.1, with our DFT code for the band edges and the permittivity, and pydefect 0.10.1 for the correction", "known_error": "This sort of defect wasn't checked systematically, but donors' levels deeper than 0.1 eV were 0.4 eV from measured ones on average, and anion vacancies' 0.6 eV; formation energies were 0.5 eV off for Schottky and Frenkel pairs, nearly all in halides, and a like calculation of neutral oxygen vacancies was 0.8 eV off."}, "notes": ["Charges from +2 to −2 were calculated, in a supercell of 54 atoms whose images lie 11.4 Å apart. There, at one mean-value k-point, away from Γ, VASP relaxed 17 defect structures with PBEsol, and then, with r²SCAN+rVV10, the best at each charge that the defect held. A relaxation stops, often at its first step in the second functional, once it is predicted to gain under 4 meV more in the first or 8 meV in the second, and that gain is counted. One that runs out of steps may have up to 50 meV left. The size correction (after Kumagai and Oba) uses a static permittivity of 5.4 to 10.0 by axis. Of three sites it is on the one that is lowest at a charge of 0, by 0.24 and 0.34 eV in PBEsol. Its other charges were started only there, and on another site its levels may differ.", "O₂ is taken as no richer than at 1000 K and 1 bar, and all else is at 0 K.", "An electron that might trap itself beside it wasn't sought. Only the nearest neighbours are listed, so longer bonds may be left out. HSE06 often makes so wide a gap too narrow, by a few tenths of an eV or, in the widest, by over 2 eV, so levels may lie further from one edge or both than is given, and one just inside the true gap may be missed. The edges' error also passes into the formation energies of charged states, and of those with a shallow or localised carrier.", "The remaining notes are on the crystal's structure and ground state.", "The gap in r²SCAN+rVV10 is typically 20 to 30% too narrow, by our tests."], "caution": "Some of these results are doubtful; see the notes after them.", "values": {"host_band_gap_eV": 3.25, "stable_charges": [0], "transition_levels": [], "formation_energy_with_fermi_level_at_valence_band_top_eV": {"0": 0.29, "-2": 6.89}, "formation_energy_with_fermi_level_in_mid_gap_eV": 0.29, "growth_for_these_energies": {"favours_the_defect": "most", "chemical_potentials_from_elements_at_0_K_eV": {"O": -3.44, "S": -0.33}, "in_equilibrium_with": ["solid PS (structure by analogy)", "solid P₄S₇ from the Materials Project", "solid Hf₂O(PO₄)₂ from the Materials Project"]}}, "structure": {"cell": {"a": 7.678, "b": 11.352, "c": 21.563}, "sites": [["Hf", "8a", 0, 0, 0], ["P", "16b", 0.1121, 0.0615, 0.1615], ["S", "16b", 0.0137, 0.2226, 0.9858], ["S", "16b", 0.0091, 0.2254, 0.1694], ["S", "16b", 0.012, 0.2726, 0.331]], "relaxed_in": "r²SCAN+rVV10", "starting_structure": "a calculated one from the Materials Project"}, "ground_state": {"method": "r²SCAN+rVV10", "program": "our DFT code", "energy_above_hull_meV_per_atom": 0, "magnetic_order": "none"}, "notes_on_the_results": {"notes": ["Aligned by the mean electrostatic potential, HSE06's valence-band top lies 0.36 eV below r²SCAN+rVV10's, and its conduction-band bottom 0.28 eV above r²SCAN+rVV10's, whose gap is 2.60 eV with the supercell's settings. These values leave out spin–orbit coupling, which hardly changes the ground state's gap. Unless it is said below, a deep level stays put while those edges move, so its depth changes by that edge's shift.", "The defect is neutral at every Fermi level, with no level in the gap. No negative state was found to be stable in the gap (though the crossing (0/−2) lies only 0.06 eV inside the conduction band).", "At a charge of 0, it has 1 P at 1.57 Å, where S had 1 P at 2.03 Å, and lies 0.7 Å off the site.", "At a charge of −2 it or the atoms near it can rearrange, but the best such structure that was found misses being stable by 0.11 eV where it comes nearest: it has 1 P at 1.70 Å and 1 Hf at 1.92 Å, where S had 1 P at 2.03 Å, and lies 0.9 Å off the site, and one P atom has moved 0.9 Å towards the defect's site.", "With the Fermi level at the valence-band top, the formation energy is 3.07 eV at a charge of +2. By these runs that charge is never stable, and in a larger cell the defect may not keep it.", "Another form of this crystal is 4 meV per atom lower, so this one may be unstable to a distortion that this supercell can't hold."]}, "run_times": {"this_property": ["Our DFT code, r²SCAN single point, 2 runs (18 atoms): 12 s (24 k-points) and 31 s (96 k-points) on 4 vCPUs (AMD EPYC).", "Our DFT code, r²SCAN single point with band energies, 2 runs (18 atoms, 24 k-points): 13 s (bands at 31 k-points) and 16 s (bands at 54 k-points) on 16 vCPUs (AMD EPYC).", "Our DFT code, r²SCAN single point with band energies, 2 runs (18 atoms): 20 s (24 k-points, bands at 10 k-points) and 27 s (63 k-points, bands at 4 k-points) on 4 vCPUs (AMD EPYC).", "Our DFT code, HSE06 single point with band energies (18 atoms, 24 k-points, bands at 4 k-points): 3.0 min on 16 vCPUs (AMD EPYC).", "Our DFT code, r²SCAN DFPT Γ-point phonons, permittivity and Born charges with their ground state (18 atoms, 32 k-points, further k-points of its own for the field's response): 75 s on 16 vCPUs (AMD EPYC).", "pydefect, finite-size charge corrections, 23 runs: 2 to 5 s each on 4 vCPUs, summing to 77 s.", "Its runs, timed or not, include those on the perfect crystal, and any on an element, but not those behind its hull of competing phases."]}}